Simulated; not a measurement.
{"formula": "Au3TiTe4", "space_group": "P-43m", "property": "Bader charges", "method": {"name": "r²SCAN+rVV10, with Bader's analysis of the density", "program": "our DFT code", "known_error": "In our tests on over 100 crystals, our DFT code's and VASP's mean charges of an element differed by 0.01 e in the median, and by about 0.3 e at most, in perchlorates, where our DFT code's match a calculation with all the electrons."}, "notes": ["A Bader charge is not an oxidation state: in a salt it's usually smaller, and in an alloy it also counts how the atoms share the space.", "Our own script averages the atoms' charges, and gives any maximum of the density on a bond between two like atoms of a non-metal or metalloid to those atoms.", "Electrons between the atoms, as in an electride, count as an atom's unless the density has a maximum there.", "The values leave out spin–orbit coupling."], "values": {"mean_charges_e": {"Au": -0.42, "Ti": 1.51, "Te": -0.06}, "mean_basin_volumes_Å3": {"Au": 26.9, "Ti": 11.6, "Te": 34.7}}, "structure": {"cell": {"a": 6.136}, "sites": [["Au", "3c", 0, 0.5, 0.5], ["Ti", "1b", 0.5, 0.5, 0.5], ["Te", "4e", 0.241, 0.241, 0.241]], "relaxed_in": "r²SCAN+rVV10", "starting_structure": "a calculated one from the Alexandria database"}, "ground_state": {"method": "r²SCAN+rVV10", "program": "our DFT code", "energy_above_hull_meV_per_atom": 60, "magnetic_order": "none"}, "run_times": {"this_property": ["Our DFT code, r²SCAN+rVV10 single point with Bader charges (8 atoms, 500 k-points): 29 s on 4 vCPUs (AMD EPYC)."]}}